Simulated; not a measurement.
{"formula": "Cd2TeSe", "space_group": "I-42d", "property": "point defect", "of": {"defect": "interstitial H"}, "method": {"name": "r²SCAN+rVV10 supercell at one k-point, searched from several starting structures in PBEsol, corrected for its size, and set against HSE06's band edges", "program": "VASP 6.6.1, with our DFT code for the band edges and the permittivity, and pydefect 0.10.1 for the correction", "known_error": "Hydrogen's levels were 0.07 eV from measured ones on average in eight semiconductors; formation energies were 0.5 eV off for Schottky and Frenkel pairs, nearly all in halides, and a like calculation of neutral oxygen vacancies was 0.8 eV off."}, "notes": ["Charges from +1 to −1 were calculated, in a supercell of 48 atoms whose images lie 11.8 Å apart. There, at one mean-value k-point, away from Γ, VASP relaxed ten defect structures with PBEsol, and then, with r²SCAN+rVV10, the best at each charge that the defect held. A relaxation stops, often at its first step in the second functional, once it is predicted to gain under 4 meV more in the first or 8 meV in the second, and that gain is counted. One that runs out of steps may have up to 50 meV left. The size correction (after Kumagai and Oba) uses a static permittivity of 10.3.", "H₂ is taken as no richer than at 1000 K and 1 bar, and all else is at 0 K.", "Only its likeliest places were calculated, so a lower one may have been missed. Only the nearest neighbours are listed, so longer bonds may be left out.", "The remaining notes are on the crystal's structure and ground state.", "Without spin–orbit coupling, a narrow gap in r²SCAN+rVV10 of a compound of Sb, Te, Hg or Tl can be too wide as well as too narrow.", "With spin–orbit coupling a gap in r²SCAN+rVV10 is usually too narrow, so it needn't be nearer the real one than the gap without."], "structure": {"cell": {"a": 6.308, "c": 12.609}, "sites": [["Cd", "8d", 0.2721, 0.25, 0.125], ["Te", "4a", 0, 0, 0], ["Se", "4b", 0, 0, 0.5]], "relaxed_in": "r²SCAN+rVV10", "starting_structure": "a calculated one from the Alexandria database"}, "values": {"host_band_gap_eV": 1.47, "stable_charges": [1, -1], "transition_levels": [{"charges": "+1/-1", "above_valence_band_eV": 1.25, "below_conduction_band_eV": 0.22}], "formation_energy_with_fermi_level_at_valence_band_top_eV": {"+1": 0.84, "-1": 3.33}, "formation_energy_with_fermi_level_in_mid_gap_eV": 1.57, "growth_for_these_energies": {"favours_the_defect": "most", "chemical_potentials_from_elements_at_0_K_eV": {"H": -0.71}, "in_equilibrium_with": ["H₂ gas at 1000 K and 1 bar"]}}, "ground_state": {"method": "r²SCAN+rVV10", "program": "our DFT code", "energy_above_hull_meV_per_atom": 7, "magnetic_order": "none"}, "notes_on_the_results": {"notes": ["Aligned by the mean electrostatic potential, HSE06's valence-band top lies 0.23 eV below r²SCAN+rVV10's, and its conduction-band bottom 0.21 eV above r²SCAN+rVV10's, whose gap is 1.02 eV with the supercell's settings. These values leave out spin–orbit coupling, which narrows the ground state's gap by 0.19 eV. Unless it is said below, a deep level stays put while those edges move, so its depth changes by that edge's shift.", "The level (+1/−1) takes more than one electron at once (negative U), and there the charge 0 lies 0.21 eV higher by a hydrogen-like estimate.", "At a charge of +1, it has 1 Se at 1.49 Å, and one Cd atom has moved 0.8 Å away from it. At a charge of −1, it has 2 Cd at 1.94 Å."]}, "run_times": {"this_property": ["Our DFT code, r²SCAN single point, 2 runs (8 atoms): 8 s (36 k-points) and 12 s (147 k-points) on 4 vCPUs (AMD EPYC).", "Our DFT code, r²SCAN single point with band energies, 3 runs (8 atoms): from 8 s (75 k-points, bands at 4 k-points) to 13 s (36 k-points, bands at 39 k-points) on 4 vCPUs (AMD EPYC), summing to 30 s.", "Our DFT code, HSE06 single point (8 atoms, 75 k-points): 37 s on 16 vCPUs (AMD EPYC).", "Our DFT code, r²SCAN DFPT Γ-point phonons, permittivity and Born charges with their ground state (8 atoms, 5×5×5 k-mesh, 7×7×7 k-mesh for the density and further k-points of its own for the field's response): 2.1 min on 16 vCPUs (AMD EPYC).", "pydefect, finite-size charge corrections, 14 runs: 2 to 4 s each on 4 vCPUs, summing to 33 s.", "Its runs, timed or not, include those on the perfect crystal, and any on an element, but not those behind its hull of competing phases."]}}